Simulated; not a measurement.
{"formula": "CaFeSi2O6", "space_group": "C2/c", "property": "relaxed structure and ground state", "method": {"name": "revPBE+D3", "program": "dft", "in_general": "The crystal is relaxed with density functional theory in a plane-wave PAW code, using revPBE+D3, with spin. That is revPBE, a GGA functional, with the D3(BJ) correction for dispersion forces. DFT starts from a learned potential's guess (PET-MAD or PET-OMat) where that lies near the starting structure, and from the starting structure too where the guess goes far. A few collinear magnetic orders are tried wherever a moment survives, and the relaxation keeps the starting symmetry unless such an order lowers it. All this is at 0 K, for perfectly ordered crystals, without zero-point energy, spin–orbit coupling or a Hubbard U."}, "values": {"volume_Å3_per_atom": 11.2, "density_g_per_cm3": 3.68, "formation_energy_eV_per_atom": -2.484, "band_gap_eV": 0.33, "least_direct_gap_eV": 0.33, "magnetic_order": "antiferromagnetic", "net_spin_moment_μB_per_formula_unit": 0.0, "largest_atomic_spin_moment_μB": 3.41}, "structure": {"cell": {"a": 9.969, "b": 8.896, "c": 5.194, "beta": 103.53}, "sites": [["Ca", "4e", 0, 0.1963, 0.25], ["Fe", "4e", 0, 0.581, 0.25], ["Si", "8f", 0.2105, 0.0967, 0.7675], ["O", "8f", 0.1228, 0.4046, 0.1555], ["O", "8f", 0.1348, 0.2523, 0.6704], ["O", "8f", 0.148, 0.0247, 0.0152]], "relaxed_in": "revPBE+D3", "starting_structure": "a measured one from the Crystallography Open Database", "before_relaxation": {"space_group": "C2/c", "cell": {"a": 9.845, "b": 9.029, "c": 5.245, "beta": 104.78}, "sites": [["Ca", "4e", 0, 0.1997, 0.25], ["Fe", "4e", 0, 0.5925, 0.25], ["Si", "8f", 0.2122, 0.0924, 0.7675], ["O", "8f", 0.1196, 0.4099, 0.1523], ["O", "8f", 0.1372, 0.2464, 0.6768], ["O", "8f", 0.1499, 0.0197, 0.0074]]}}, "measured": ["Measured at 298 K: a = 9.845 Å, b = 9.029 Å, c = 5.245 Å and β = 104.78° (Redhammer, American Mineralogist, 2006; COD 9010072). The relaxed volume is 0.7% smaller. In the measured cell, the relaxed fractional coordinates put every atom within 0.11 Å of its measured place."], "notes_on_the_results": {"notes": ["Relaxed CaFeSi₂O₆: space group C2/c, 20 atoms in the primitive cell, 11.20 Å³ per atom, 3.68 g/cm³", "Neighbours: Ca has 8 O at 2.33 to 2.64 Å. Fe has 6 O (2 at 2.11, 2 at 2.12 and 2 at 2.18 Å) [FeO₆ octahedron, angles 84 to 93°]. Si has 4 O at 1.60 to 1.70 Å [SiO₄ tetrahedron, angles 102 to 118°]. O1 has 1 Si at 1.62 Å, 2 Fe at 2.12 and 2.18 Å and 1 Ca at 2.34 Å. O2 has 1 Si at 1.60 Å, 1 Fe at 2.11 Å and 1 Ca at 2.33 Å. O3 has 2 Si at 1.68 and 1.70 Å (134° apart) and 2 Ca at 2.61 and 2.64 Å. The shortest Fe–Fe distance is 2.97 Å, Si–Si 3.12 Å, Ca–Si 3.13 Å, Ca–Fe 3.27 Å and Fe–Si 3.31 Å.", "Formation energy: −2.484 eV per atom, from fcc Ca (space group Fm-3m), ferromagnetic bcc Fe (space group Im-3m), Si (space group Fd-3m) and O₂ molecules.", "Magnetism: antiferromagnetic, with no net moment. Spins are parallel out to 5.19 Å, and opposed in all of the Fe–Fe pairs at 5.88 Å and in all at 6.68 Å. The spins form alternating (100) layers, 4.8 Å apart. The moments within atomic spheres, whose radii are about 0.4 of each atom's shortest bond and so grow with it, are Fe ±3.41, O1 ±0.07, O2 ±0.04 μB.", "This is the lowest state found from 12 collinear starts. On the structure relaxed from parallel spins, rougher runs with fewer k-points give the states these energies in meV per Fe, by the share of Fe–Fe pairs that are opposed: this order (none at 2.97 Å and all at 5.88 Å), −2.9; none at 2.97 Å and half at 5.88 Å, −1.5; parallel, 0; 1/4 at 2.97 Å and 3/4 at 5.88 Å, +51; all at 2.97 Å and all at 5.88 Å, +144. With the full k-points, and relaxed only where that promised a gain, this state lies 2.9 meV per Fe below parallel spins. Relaxing this order promised next to no gain, so its structure is the one to which the parallel start relaxed. The list leaves out further states, from +81 up.", "Band gap (revPBE+D3): 0.33 eV, direct. That is in the zone of the magnetic cell, which is twice as large as the crystal's primitive cell and folds its bands."]}, "run_times": {"this_calculation": ["revPBE+D3 single point, 6 runs (20 atoms): from 7 s (60 k-points, light settings) to 2.4 min (45 k-points, spin-polarised) on 4 vCPUs, summing to 4.3 min.", "revPBE+D3 single point, 12 runs (spin-polarised): from 8 s (40 atoms, 32 k-points, light settings) to 28 s (40 atoms, 90 k-points) on 16 vCPUs, summing to 2.7 min.", "revPBE+D3 relaxation (20 atoms, 90 k-points, spin-polarised, 10 steps): 57 s on 16 vCPUs (AMD EPYC).", "revPBE+D3 single point with band energies, 2 runs (40 atoms, 90 k-points, spin-polarised): 80 s (bands at 24 k-points) and 95 s (bands at 124 k-points) on 16 vCPUs.", "s-dftd3, D3 dispersion energies at several volumes (20 atoms): 1 s on 4 vCPUs (AMD EPYC).", "Together these used 2.0 vCPU-hours."]}}